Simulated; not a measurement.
{"formula": "LaInO3", "space_group": "P6_3/mmc", "property": "relaxed structure and formation energy", "method": {"name": "r²SCAN", "program": "dft", "known_error": "On oxides and halides in our tests, it missed measured formation enthalpies by 0.07 eV per atom and volumes by 1% on average. Its competing phases and elements may have used any of our builds. Put on one zero, their energies agreed within 0.13 meV per atom in nine of ten, but about one magnetic run in fifty ended in another state."}, "notes": ["The hull is built from a list of measured and predicted phases of these elements, in the same method. Most of those were relaxed by a learned potential and then loosely by DFT, which in a few left the potential's cell as it was.", "A label such as O1 counts that element's sites, in the structure's order.", "The formation energy is relative to double hcp La, tetragonal In and O₂ molecules.", "The gap in r²SCAN is typically 20 to 30% too narrow, by our tests."], "caution": "Some of these results are doubtful; see the notes after them.", "values": {"formation_energy_eV_per_atom": -2.768, "energy_above_hull_meV_per_atom": 30, "cohesive_energy_eV_per_atom": 5.74, "band_gap_eV": 2.72, "gap_is_direct": false, "least_direct_gap_eV": 2.95, "density_g_per_cm3": 6.38, "volume_Å3_per_atom": 15.7, "magnetic_order": "none", "dimensions_of_bonding": 3, "is_polar": false, "nearest_neighbours_Å": {"In–O": 2.07, "La–O": 2.43}, "neighbours": {"La": "8 O (6 at 2.43 and 2 at 3.08 Å)", "In": "5 O (2 at 2.07 and 3 at 2.22 Å) [InO₅ trigonal bipyramid]", "O1": "3 In at 2.22 Å and 2 La at 3.08 Å", "O2": "1 In at 2.07 Å and 3 La at 2.43 Å"}, "shortest_distances_of_other_pairs_Å": {"La–In": 3.79, "La–La": 3.84, "In–In": 3.84}, "lowest_mixture_of_other_formulas": [{"formula": "In2O3", "space_group": "Ia-3", "share_of_atoms": 0.5, "formation_energy_eV_per_atom": -1.851, "structure_is_from": "the Materials Project"}, {"formula": "La2O3", "space_group": "P-3m1", "share_of_atoms": 0.5, "formation_energy_eV_per_atom": -3.683, "structure_is_from": "the Materials Project"}], "energy_above_that_mixture_meV_per_atom": -1}, "measured": ["Measured on LaInO3 (Pnma): volume 13.97 Å³/atom (295 K, diffraction)."], "structure": {"cell": {"a": 3.837, "c": 12.318}, "sites": [["La", "2a", 0, 0, 0], ["In", "2c", "1/3", "2/3", 0.25], ["O", "2b", 0, 0, 0.25], ["O", "4f", "1/3", "2/3", 0.0818]], "relaxed_in": "r²SCAN", "before_relaxation": {"source": "a calculated one from the Alexandria database", "space_group": "P6_3/mmc", "cell": {"a": 3.86, "c": 12.434}, "sites": [["La", "2a", 0, 0, 0], ["In", "2c", "1/3", "2/3", 0.25], ["O", "2b", 0, 0, 0.25], ["O", "4f", "1/3", "2/3", 0.0808]]}}, "notes_on_the_results": {"notes": ["A learned potential took the relaxation's first steps, and DFT finished it. Its relaxation looked for no distortion of lower symmetry, except any that an order of spins or orbitals brings. A separate calculation of its harmonic phonons, in the same method, gave an imaginary mode. That may mean that the crystal would distort at 0 K. These values are for the structure as given.", "Through its 8 O, La shares edges with 6 La and 6 In, and corners with 2 La. Through its 5 O, In shares edges with 6 La, and corners with 6 In (In–O–In 120°).", "The crystal lies 30 meV per atom above another structure of this formula, a measured one (COD 2013696) in space group Pnma. That structure has a formation energy of −2.798 eV per atom and 14.1 Å³ per atom, and is listed with 20 atoms in its primitive cell. On its own mesh of k-points, that structure's gap is 3.5 eV in r²SCAN.", "No moments survive from a start with parallel spins.", "The band gap is indirect, from a point near k = (0.25, 0.22, 0.34) to Γ. The least direct gap lies at Γ. Here k is in the reciprocal axes of the conventional cell."]}, "run_times": {"relaxation_and_ground_state": ["The learned potential PET-MAD, first guess at the structure, which DFT may not use (10 atoms): 10 s on 4 vCPUs (Intel Xeon).", "r²SCAN single point, 2 runs (10 atoms): 8 s (72 k-points, spin-polarised) and 8 s (300 k-points) on 4 vCPUs (AMD EPYC).", "r²SCAN relaxation (10 atoms, 72 k-points, 5 steps): 6 s on 4 vCPUs (AMD EPYC).", "r²SCAN single point with band energies, 3 runs (10 atoms, 72 k-points): from 8 s (bands at 24 k-points) to 11 s (bands at 64 k-points) on 4 vCPUs (AMD EPYC), summing to 27 s.", "Together these used 3.9 vCPU-minutes."]}}